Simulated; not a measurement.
{"title": "On fluorinated bixbyite In₂O₃(111), with 3.4 F per nm², one In atom takes 1 NMe₃", "sort": "ligand addition", "process": "A model of a step in thermal atomic layer etching. Materials and reagents are varied systematically, so this pair needn't be a known or workable etch.", "surface": "fluorinated bixbyite In₂O₃(111), with 3.4 F per nm². The reacting atom is one of the top In atoms, chosen for its bonds to F. It starts with 3 O and 3 F as neighbours, of which no F is terminal.", "notation": "Each energy is that of its equation's right side less the left, so it's negative where energy is released. What isn't in square brackets is a gas. NMe₃ is trimethylamine.", "series": [{"series": "On fluorides and fluorinated surfaces, a metal atom takes 1 NMe₃", "what_changes": "the surface", "here": "fluorinated bixbyite In₂O₃(111), with 3.4 F per nm²"}, {"series": "On fluorinated bixbyite In₂O₃(111), with 3.4 F per nm², one In atom takes 1 of a neutral base", "what_changes": "the ligand", "here": "NMe₃"}, {"series": "On fluorinated bixbyite In₂O₃(111), with 3.4 F per nm², one In atom takes one NMe₃ after another", "what_changes": "their number", "here": 1}], "method": {"slab": "The slab was cut from the bulk crystal, with 3 trilayers, of which the lowest is held. Some of the top layer's O were each exchanged for two F, at places that were sought with the learned potential PET-MAD and ranked in r²SCAN+rVV10. Its back has the same ending, which is held too. For this record DFT relaxed all but the 43 held atoms of the slab's 126 (In₄₈O₆₆F₁₂), in a periodic cell of 14.32 by 14.32 Å at 120° (1.78 nm²) that is 27.5 Å high.", "dft": "Plane-wave PAW DFT in our DFT code, with a cutoff of 570 eV (around which the plane waves fade out), a 2×2 mesh of k-points shifted from Γ by 0.5 and 0.5 of a step, Gaussian smearing of 0.02 eV and a dipole correction. Each gas is one molecule in a box, at the same cutoff. Structures were converged on r²SCAN+rVV10's own forces, to 0.03 eV/Å unless a doubt says otherwise, by our optimiser, in which a learned potential only chooses the next point. Each energy is then a single point with a search for lower electronic states, magnetic ones included. The values in HSE06-D3(BJ), rev-vdW-DF2, RPBE and ωB97M-V are such single points on r²SCAN+rVV10's structures, and not those methods' own minima or saddles. RPBE has no dispersion term, so can put a state that dispersion binds, as it does a large adsorbed molecule, far too high.", "search": "Each changed surface was searched with the potential PET-MAD-S 1.6, learned from r²SCAN without spin, with D3(BJ) added, in 144 to 576 relaxations from random starts, short hot dynamics, ligands placed anew and hops of anions. Only forms in which every ligand is whole and bonded to the reacting atom, and no other metal atom has moved by over 1.6 Å, were counted. Those counts include a deeper search, from new starts and with more moves of anions, for the surface without its In atom and 3 F. The vacancy was also searched without the limit on moves, which gained 0.1 eV at most. Molecules' shapes and spins were searched with the learned potential OrbMol-v2. DFT relaxed the lowest one or few of each, and its own lowest is given. A lower form may exist."}, "known_errors": ["This sort of step hasn't been checked against measurements on surfaces.", "A search with twice the effort and another seed led DFT to a form of one of the changed surfaces over 0.1 eV lower in 11 of 46 repeated cases (by up to 1.33 eV). Those repeats were made without any deeper search. On halides, slabs with 1.5 to 2.1 times the atoms changed 12 cases' energies by 0.076 eV on average (2.1% of their mean size), and by at most 0.22. VASP, on the same structures and where it found the same total moments, changed 26 cases' energies by 0.035 eV on average (1.3% of their mean size), and by at most 0.18. A finer k-mesh changed 24 cases' energies by 0.007 eV on average (0.2% of their mean size), and by at most 0.08.", "With two or more ligands on the atom, one search alone can miss a far lower form. ", "Molecules and crystals passed our check of the changes between like cases, against measured or tabulated enthalpies, which include the vibrations that these energies lack. r²SCAN+rVV10's mean errors, with their shares of the enthalpies' mean size, were 0.17 eV (5%) for 19 sublimations of halides, 0.10 eV (9%) for 13 gaseous dimers and adducts, 0.31 eV (33%) for 9 gas reactions that each exchange two to four F for Cl (half of it from InF₃ alone) and 0.33 eV (35%) for 4 reactions that form gaseous acetylacetonates. In the first two groups its values mostly lie above the enthalpies. On r²SCAN+rVV10's structures the four shares were 4, 8, 50 and 52% in HSE06-D3(BJ); 11, 10, 39 and 46% in rev-vdW-DF2; 43, 42, 41 and 53% in RPBE; 4, 5, 35 and 24% in ωB97M-V.", "Energies are electronic ones, extrapolated to no smearing, with no zero-point, thermal or entropy terms and no spin–orbit coupling. They hold for this slab and coverage, and the slab's size wasn't varied for this case.", "These are differences between minima. No barrier was calculated, nor any decomposition of the ligands, and each gas is the one written molecule, though some would condense or form larger ones."], "values": [{"quantity": "energy to take up the last ligand", "definition": "[the starting surface] + NMe₃ → [the surface with 1 NMe₃ on its In atom]", "eV": {"r²SCAN+rVV10": -0.86, "HSE06-D3(BJ)": -0.72, "rev-vdW-DF2": -0.64, "RPBE": 0.43, "ωB97M-V": -0.85}, "agreement": "The 4 methods with dispersion agree on the sign, and span 0.22 eV, or 26% of r²SCAN+rVV10's value. RPBE, without dispersion, has the opposite sign to r²SCAN+rVV10."}, {"quantity": "energy for the atom to leave with its ligands", "definition": "[the surface with 1 NMe₃ on its In atom] → [the surface without its In atom and 3 F] + InF₃(NMe₃)", "eV": {"r²SCAN+rVV10": 5.7, "HSE06-D3(BJ)": 5.21, "rev-vdW-DF2": 4.57, "RPBE": 2.24, "ωB97M-V": 5.76}, "agreement": "The 4 methods with dispersion agree on the sign, and span 1.19 eV, or 21% of r²SCAN+rVV10's value. RPBE, without dispersion, has the same sign as r²SCAN+rVV10."}, {"quantity": "energy for the atom to leave as its plain halide", "definition": "[the starting surface] → [the surface without its In atom and 3 F] + InF₃", "eV": {"r²SCAN+rVV10": 6.65, "HSE06-D3(BJ)": 6.17, "rev-vdW-DF2": 5.54, "RPBE": 3.88, "ωB97M-V": 6.68}, "agreement": "The 4 methods with dispersion agree on the sign, and span 1.14 eV, or 17% of r²SCAN+rVV10's value. RPBE, without dispersion, has the same sign as r²SCAN+rVV10."}, {"quantity": "energy of the whole removal from this site", "definition": "[the starting surface] + NMe₃ → [the surface without its In atom and 3 F] + InF₃(NMe₃)", "eV": {"r²SCAN+rVV10": 4.84, "HSE06-D3(BJ)": 4.49, "rev-vdW-DF2": 3.93, "RPBE": 2.68, "ωB97M-V": 4.91}, "agreement": "The 4 methods with dispersion agree on the sign, and span 0.98 eV, or 20% of r²SCAN+rVV10's value. RPBE, without dispersion, has the same sign as r²SCAN+rVV10."}], "notes": ["In the search for the surface with 1 NMe₃ on its In atom, the learned potential met a form 0.35 eV below its own lowest, in which a ligand was no longer bonded to the reacting atom, and which DFT didn't calculate. That form was passed over, so the state may be metastable."], "states": {"about": "All of these are r²SCAN+rVV10's, unless a key names another method. An atom's number is its place in the cell, and a bonded neighbour is any atom within about 1.3 times the sum of the covalent radii. A slab's gap and edges are those of the whole thin slab at its k-points, surface states and underside included, so they aren't the material's own. Those points omit Γ, so they can overstate even the slab's gap, and serve only to compare states. Where a molecule has no bound empty level, its LUMO is a state of its box. The dipole is the whole cell's, and is positive where its positive end is on top. Numbers differ from state to state. Positions are those of the reacting atom, its ligands and their bonded neighbours, or of the atoms around a vacancy, with the vacuum along +z.", "each": [{"state": "the starting surface", "formula": "In₄₈O₆₆F₁₂", "bonded_neighbours_Å": {"In102": "O85 2.11, O86 2.11, O84 2.11, F122 2.22, F123 2.22, F121 2.22"}, "bonds_that_tie_it_to_the_surface_Å": {"In102": [2.11, 2.11, 2.11, 2.22, 2.22, 2.22]}, "bader_charges_e": {"In102": 2.03}, "gap_eV": {"r²SCAN+rVV10": 1.99, "HSE06-D3(BJ)": 2.96}, "band_edges_from_the_vacuum_eV": {"r²SCAN+rVV10": {"highest_filled": -7.25, "lowest_empty": -5.26}, "HSE06-D3(BJ)": {"highest_filled": -7.94, "lowest_empty": -4.98}}, "dipole_e_Å": 0.04, "positions_Å": "O84 15.99 0.97 12.30; O85 14.33 -1.93 12.30; O86 12.65 0.96 12.30; In102 14.32 0.00 13.16; F121 14.38 1.89 14.32; F122 12.66 -0.89 14.32; F123 15.92 -0.99 14.32"}, {"state": "the surface with 1 NMe₃ on its In atom", "formula": "In₄₈C₃H₉NO₆₆F₁₂", "other_starts_relaxed_by_dft_lie_higher_by_eV": [0.0, 0.41], "bonded_neighbours_Å": {"In102": "O84 2.16, O85 2.16, O86 2.16, F121 2.33, F123 2.33, F122 2.33, N127 2.48"}, "bonds_that_tie_it_to_the_surface_Å": {"In102": [2.16, 2.16, 2.16, 2.33, 2.33, 2.33]}, "ligands'_bonds_to_metal_atoms_Å": ["NMe₃: N127–In102 2.48"], "rise_from_its_starting_place_Å": 0.34, "bader_charges_e": {"In102": 1.98, "N127": -1.03, "sum over the ligands": 0.17}, "gap_eV": {"r²SCAN+rVV10": 2.0, "HSE06-D3(BJ)": 2.96}, "band_edges_from_the_vacuum_eV": {"r²SCAN+rVV10": {"highest_filled": -6.58, "lowest_empty": -4.58}, "HSE06-D3(BJ)": {"highest_filled": -7.26, "lowest_empty": -4.3}}, "dipole_e_Å": 0.72, "positions_Å": "O84 15.93 0.94 12.40; O85 14.33 -1.86 12.40; O86 12.70 0.92 12.40; In102 14.32 0.00 13.50; F121 14.32 2.18 14.31; F122 12.43 -1.09 14.32; F123 16.21 -1.09 14.32; N127 14.32 0.00 15.97; C128 14.40 -1.38 16.51; C129 13.09 0.62 16.51; C130 15.48 0.75 16.51; H131 13.61 -1.99 16.08; H132 14.27 -1.36 17.60; H133 15.37 -1.81 16.28; H134 13.18 0.72 17.60; H135 12.23 0.00 16.28; H136 12.95 1.61 16.08; H137 15.52 0.63 17.60; H138 15.37 1.81 16.28; H139 16.40 0.38 16.08"}, {"state": "NMe₃", "formula": "C₃H₉N", "bader_charges_e": {"N1": -1.03}}, {"state": "the surface without its In atom and 3 F", "formula": "In₄₇O₆₆F₉", "other_starts_relaxed_by_dft_lie_higher_by_eV": [0.38, 0.4, 0.47], "bonded_neighbours_Å": {"O86": "In110 2.06, In61 2.08, In100 2.13", "O85": "In109 2.06, In59 2.08, In101 2.13", "O84": "In108 2.06, In60 2.08, In99 2.13", "F120": "In110 2.12, In101 2.21", "F121": "In109 2.12, In99 2.21", "In110": "O86 2.06, O92 2.15, O89 2.15, O117 2.16, F120 2.12", "In109": "O85 2.06, O91 2.15, O88 2.15, O119 2.16, F121 2.12", "In108": "O84 2.06, O90 2.15, O87 2.15, O118 2.16, F122 2.12"}, "gap_eV": {"r²SCAN+rVV10": 1.71, "HSE06-D3(BJ)": 2.71}, "dipole_e_Å": 0.43, "positions_Å": "O84 16.06 0.93 12.23; O85 14.26 -1.97 12.23; O86 12.65 1.04 12.23; In108 16.14 2.71 13.27; In109 15.75 -2.93 13.27; In110 11.07 0.22 13.27; F120 12.13 -1.15 14.48; F121 16.41 -1.32 14.48"}, {"state": "InF₃(NMe₃)", "formula": "InC₃H₉NF₃", "bonded_neighbours_Å": {"In1": "F3 1.96, F4 1.96, F2 1.96, N5 2.25"}, "bader_charges_e": {"In1": 2.02, "F2": -0.73, "F3": -0.73, "F4": -0.73, "N5": -1.09}, "homo_lumo_gap_eV": {"r²SCAN+rVV10": 5.55, "HSE06-D3(BJ)": 6.61}, "positions_Å": "In1 8.06 10.44 9.25; F2 6.73 10.02 10.63; F3 7.50 11.56 7.75; F4 9.94 10.48 9.78; N5 8.06 8.46 8.19; C6 8.48 7.42 9.16; C7 9.00 8.53 7.06; C8 6.69 8.19 7.71; H9 9.48 7.66 9.52; H10 8.49 6.44 8.67; H11 7.78 7.41 10.00; H12 9.03 7.58 6.53; H13 10.00 8.76 7.45; H14 8.68 9.33 6.39; H15 6.65 7.23 7.19; H16 6.39 8.98 7.03; H17 6.01 8.17 8.56"}, {"state": "InF₃", "formula": "InF₃", "bonded_neighbours_Å": {"In1": "F4 1.92, F3 1.92, F2 1.92"}, "bader_charges_e": {"In1": 2.05, "F4": -0.68}}]}, "run_times": ["r²SCAN+rVV10 relaxation in our DFT code, with the learned potential PET-MAD choosing the steps, 12 runs (122 to 139 atoms): 87 to 196 s each on 16 vCPUs (AMD EPYC).", "r²SCAN+rVV10 single point in our DFT code, with a search for lower electronic states, 12 runs (122 to 139 atoms): 194 to 568 s each on 16 vCPUs (AMD EPYC, Intel Xeon).", "search for low forms with the learned potential PET-MAD and D3(BJ), 5 runs (122 to 139 atoms): 1,582 to 3,901 s each on 16 vCPUs (AMD EPYC, Intel Xeon).", "search for low forms with the learned potential PET-MAD and D3(BJ) (126 atoms): 1,986 s on 32 vCPUs (AMD EPYC).", "rev-vdW-DF2 single point in our DFT code, with a search for lower electronic states, 4 runs (122 to 139 atoms): 163 to 435 s each on 16 vCPUs (AMD EPYC, AMD EPYC 9755).", "RPBE single point in our DFT code, with a search for lower electronic states, 4 runs (122 to 139 atoms): 143 to 319 s each on 16 vCPUs (AMD EPYC, AMD EPYC 9755).", "HSE06-D3(BJ) single point in our DFT code, with a search for lower electronic states, 2 runs (122 to 126 atoms): 30 to 31 s each on one H200.", "ωB97M-V single point in our DFT code, with a search for lower electronic states, 2 runs (122 to 126 atoms): 99 to 112 s each on one H200.", "HSE06-D3(BJ) single point in our DFT code, with a search for lower electronic states, 2 runs (122 to 139 atoms): 34 to 41 s each on one H100.", "ωB97M-V single point in our DFT code, with a search for lower electronic states, 2 runs (122 to 139 atoms): 114 to 120 s each on one H100.", "search for a molecule's low forms with the learned potential OrbMol-v2, 3 runs (4 to 17 atoms): 15 to 22 s each on 8 vCPUs (AMD EPYC, Intel Xeon).", "r²SCAN+rVV10 relaxation of a molecule in our DFT code, with the learned potential OrbMol-v2 choosing the steps, 3 runs (4 to 17 atoms): 20 to 27 s each on 16 vCPUs (AMD EPYC).", "r²SCAN+rVV10 single point of a molecule in our DFT code, with a search for lower electronic states, 3 runs (4 to 17 atoms): 34 to 201 s each on 8 vCPUs (AMD EPYC, Intel Xeon).", "rev-vdW-DF2 single point of a molecule in our DFT code, with a search for lower electronic states, 3 runs (4 to 17 atoms): 21 to 46 s each on 8 vCPUs (AMD EPYC, AMD EPYC 9755).", "RPBE single point of a molecule in our DFT code, with a search for lower electronic states, 3 runs (4 to 17 atoms): 11 to 65 s each on 8 vCPUs (AMD EPYC, Intel Xeon).", "HSE06-D3(BJ) single point of a molecule in our DFT code, with a search for lower electronic states, 2 runs (4 to 13 atoms): 23 to 30 s each on 8 vCPUs (AMD EPYC).", "ωB97M-V single point of a molecule in our DFT code, with a search for lower electronic states, 2 runs (4 to 13 atoms): 58 to 89 s each on 8 vCPUs (AMD EPYC).", "HSE06-D3(BJ) single point of a molecule in our DFT code, with a search for lower electronic states (17 atoms): 11 s on one H100.", "ωB97M-V single point of a molecule in our DFT code, with a search for lower electronic states (17 atoms): 25 s on one H100."]}